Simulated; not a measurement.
{"formula": "NaAlP2S6", "space_group": "Fdd2", "property": "Pockels effect", "method": {"name": "r²SCAN perturbation theory for χ⁽²⁾, the Raman tensors, the Born charges and the vibrations at Γ, in a clamped cell at 0 K and at low optical frequency", "program": "The DFT code for χ⁽²⁾, the Raman tensors and the refractive indices for the vibrations, the Born charges and the clamped permittivity for the crystal's structure, with our own scripts for combining those by Veithen, Gonze and Ghosez's formula", "known_error": "In our tests on ten bulk crystals with gaps over 1.5 eV in r²SCAN, a main entry was typically 16% from the measured one and 0.6 to 1.3 times it, but three or four times off against films of AlN and GaN, and other entries were rougher."}, "notes": ["r is in Voigt's notation, with x, y and z along a, b and c. Symmetry gives the entries that aren't listed, and all change sign in the inverted crystal.", "Each largest value is over all polarisations of the light and directions of the field. The field's sense, which isn't given, is the one that makes r positive, and its parts' signs follow that.", "A field E changes the refractive index n by −n³rE/2.", "The remaining notes are on the crystal's structure and ground state.", "The gap in r²SCAN is typically 20 to 30% too narrow, by our tests."], "structure": {"cell": {"a": 8.198, "b": 11.026, "c": 20.862}, "sites": [["Na", "8a", 0, 0, 0], ["Al", "8a", 0, 0, 0.3361], ["P", "16b", 0.1102, 0.4409, 0.6758], ["S", "16b", 0.0038, 0.2786, 0.8487], ["S", "16b", 0.03, 0.2392, 0.5099], ["S", "16b", 0.034, 0.267, 0.668]], "relaxed_in": "r²SCAN", "starting_structure": "a calculated one from the Materials Project"}, "values": {"largest_r_pm_per_V": 0.96, "largest_n3r_pm_per_V": 9.93, "largest_n3r_over_the_permittivity_along_the_field_pm_per_V": 1.17, "of_the_largest_r": {"light_polarised": "along a", "field": "along c", "electrons_part_pm_per_V": 0.76, "ions_part_pm_per_V": 0.2, "clamped_permittivity_along_the_field": 8.73, "vibrations_that_give_most": [{"frequency_cm-1": 206, "part_pm_per_V": 0.81, "kinetic_energy": "88% on S"}, {"frequency_cm-1": 319, "part_pm_per_V": -0.8, "kinetic_energy": "66% on S and 33% on Al"}, {"frequency_cm-1": 224, "part_pm_per_V": -0.54, "kinetic_energy": "83% on S and 17% on P"}]}, "of_the_largest_n3r": {"light_polarised": "along c", "field": "along c", "refractive_index": 2.226, "r_pm_per_V": 0.9, "electrons_part_pm_per_V": 0.63, "ions_part_pm_per_V": 0.27, "vibrations_that_give_most": [{"frequency_cm-1": 319, "part_pm_per_V": -0.75, "kinetic_energy": "66% on S and 33% on Al"}, {"frequency_cm-1": 224, "part_pm_per_V": 0.49, "kinetic_energy": "83% on S and 17% on P"}]}, "of_the_largest_n3r_over_the_permittivity": {"light_polarised": "at θ = 15° from z and φ = 0° from x", "field": "at θ = 48° from z and φ = 180° from x", "refractive_index": 2.201, "r_pm_per_V": 0.75, "electrons_part_pm_per_V": 0.57, "ions_part_pm_per_V": 0.18, "clamped_permittivity_along_the_field": 6.87, "vibrations_that_give_most": [{"frequency_cm-1": 319, "part_pm_per_V": -0.44, "kinetic_energy": "66% on S and 33% on Al"}, {"frequency_cm-1": 224, "part_pm_per_V": 0.33, "kinetic_energy": "83% on S and 17% on P"}]}, "r_pm_per_V": {"r13": 0.96, "r33": -0.9, "r23": 0.63, "r51": 0.62, "r42": -0.08}, "electrons_parts_pm_per_V": {"r13": 0.76, "r33": -0.63, "r23": -0.18, "r51": 0.56, "r42": -0.15}, "ions_parts_pm_per_V": {"r13": 0.2, "r33": -0.27, "r23": 0.81, "r51": 0.06, "r42": 0.08}, "refractive_indices_for_light_polarised": {"along a": 1.915, "along b": 2.037, "along c": 2.226}}, "ground_state": {"method": "r²SCAN", "program": "dft", "energy_above_hull_meV_per_atom": 0, "magnetic_order": "none"}, "notes_on_the_results": {"notes": ["The electrons' response keeps r²SCAN's own gap, which is about 3.1 eV on its k-mesh, though a mesh can miss the band edges. The cell is clamped, as above its acoustic resonances, so the part that a piezoelectric strain adds is left out.", "The structure was relaxed with older ones. The vibrations and the Born charges have the older ones too."]}, "run_times": {"this_property": ["r²SCAN DFPT Γ-point phonons, permittivity and Born charges with their ground state (20 atoms, 24 k-points, further k-points of its own for the field's response): 5 s on one H100 GPU.", "r²SCAN DFPT Raman tensors and χ⁽²⁾ with their ground state (20 atoms, 9 k-points, further k-points of its own for the field's response): 2.9 min on 16 vCPUs (Intel Xeon).", "Together these used 46 vCPU-minutes and 5 s of an H100."]}}